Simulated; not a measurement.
{"formula": "PuTiCl6", "space_group": "C2/m", "property": "orbital make-up of the electronic states", "method": {"name": "r²SCAN+U+rVV10 (U = 1.4 eV on Ti), with Löwdin's projections of the states", "program": "our DFT code", "known_error": "In our tests on eleven compounds of Cr to Ni, VASP's U, which acts on other orbitals than our DFT code's, gave the d states 1 to 9 points more of the valence edge, in one made the lowest empty state another band's, and moved the d states' centre up by up to 0.4 eV and the anion's p down by up to 0.6 in the five where those were compared, while another choice of orbitals often changes a share by 10 to 60% of itself."}, "notes": ["Our DFT code projects the states on free atoms' orbitals, made orthogonal by Löwdin's method, and our own script averages over energy, so counts and shares are approximate.", "A shell's centre is the mean energy of the middle 80% of its filled states, over all its element's atoms, and its marks are the means around their 10% and 90% points. Its count includes its share of the bonds, so a formally empty shell has one too.", "The U lowers the filled states of the shell that it acts on and raises the empty ones, so these figures depend on its size.", "In reality the 5f states of Pu are much changed by spin–orbit coupling and by correlation, which are left out, so their figures are only a rough guide.", "The shares of the highest filled and the lowest empty state are means over any states that are degenerate with them. Those within 0.3 eV can differ, since a flatter band nearby can outweigh that state.", "The rest of the states lies in shells that aren't named, such as most elements' outer s, or in no orbital, as between the atoms. Most metals' empty p shells aren't projected on, so their neighbours' counts and shares take in part of that weight.", "The d shell of Pu is wide enough to take in part of the neighbours' states, so its weight in the filled states can be too high.", "The remaining notes are on the crystal's structure and ground state.", "A partly filled 5f shell has several states in r²SCAN, and a calculation can end in one that is up to 0.1 eV per atom above the lowest, with another gap and another ranking of the magnetic orders.", "r²SCAN puts the filled 5f levels of plutonium too high and the empty ones too low, so the real gap may be much wider than r²SCAN's, as it was by 1.5 to 2 eV in our tests of three dioxides.", "With spin–orbit coupling a gap in r²SCAN+U+rVV10 is usually too narrow, so it needn't be nearer the real one than the gap without.", "r²SCAN+U+rVV10 can choose the wrong magnetic order, or give one to a crystal that really has none."], "caution": "The crystal's structure or ground state is in some doubt; see the notes after the results.", "values": {"filled_shells": {"Pu 6d": {"electrons_per_atom": 1.8, "centre_eV": null, "lower_mark_eV": null, "upper_mark_eV": -3.1}, "Pu 5f": {"electrons_per_atom": 5.3, "centre_eV": -0.69, "lower_mark_eV": -2.3, "upper_mark_eV": 0.0}, "Ti 3d": {"electrons_per_atom": 2.4, "centre_eV": -3.18, "lower_mark_eV": null, "upper_mark_eV": -0.6}, "Cl 3p": {"electrons_per_atom": 5.4, "centre_eV": -3.65, "lower_mark_eV": -5.0, "upper_mark_eV": -2.5}}, "shares_within_0.3_eV_of_the_valence_band_top_percent": {"Pu 5f": 96, "Cl 3p": 2, "Ti 3d": 1, "the rest": 1}, "shares_within_0.3_eV_of_the_conduction_band_bottom_percent": {"Pu 5f": 67, "Ti 3d": 23, "Cl 3p": 7, "Pu 6d": 1, "the rest": 1}, "shares_of_the_highest_filled_state_percent": {"Pu 5f": 97, "Cl 3p": 2, "the rest": 1}, "shares_of_the_lowest_empty_state_percent": {"Pu 5f": 66, "Ti 3d": 29, "Cl 3p": 4, "the rest": 1}, "other_spins_edge_below_the_valence_band_top_eV": 2.23, "other_spins_edge_above_the_conduction_band_bottom_eV": 0.85, "top_and_bottom_have_opposite_spins": false}, "structure": {"cell": {"a": 6.465, "b": 10.733, "c": 6.353, "beta": 106.43}, "sites": [["Pu", "2a", 0, 0, 0], ["Ti", "2d", 0, 0.5, 0.5], ["Cl", "4i", 0.2527, 0, 0.7206], ["Cl", "8j", 0.215, 0.3396, 0.7388]], "relaxed_in": "r²SCAN+U+rVV10 (U = 1.4 eV on Ti)", "starting_structure": "a calculated one from the Alexandria database"}, "ground_state": {"method": "r²SCAN+U+rVV10", "program": "our DFT code", "energy_above_hull_meV_per_atom": 71, "magnetic_order": "ferromagnetic", "kind_of_order_is_decided_in_this_method": false}, "notes_on_the_results": {"notes": ["Part of Pu 6d lies far down, among the s bands, which pull its lower mark down to −15.9 eV, and can pull its centre too, which comes out at −7.07 eV, so neither is given as a value.", "Part of Ti 3d lies far down, among the s bands, which pull its lower mark down to −7.6 eV, so that isn't given as a value.", "Energies are from the valence-band top, and states are counted down to −12 eV, or −17 for Pu 6d, Ti 3d and Cl 3p. A shell may have gaps between its marks, so its centre is a mean and needn't be a level. Weight in a distant band can pull a mark far out, and the centre too.", "The remaining notes are on the crystal's structure and ground state.", "The ground state's moments on plutonium are the spins alone, without the orbital moments that spin–orbit coupling brings. The real moments on plutonium, and their order, may be quite different, or they may vanish.", "The magnetic order is undecided, since the lowest states are too close to rank with confidence.", "The electrons with a U may settle in several states, and this is the lowest that a search found in this cell."]}, "run_times": {"this_property": ["Our DFT code, r²SCAN+U+rVV10 single point with density of states (8 atoms, 180 k-points, 1,089-point k-mesh for the density of states, spin-polarised): 1.9 min on 16 vCPUs (Intel Xeon)."]}}